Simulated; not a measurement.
{"formula": "CuSc2SeS3", "space_group": "R-3m", "property": "electric field gradients and quadrupole couplings", "method": {"name": "r²SCAN", "program": "dft", "known_error": "In our tests on 74 crystals, 83 quadrupole couplings of various elements lay typically 10% from the measured ones, and within 25% four times in five, though small ones can be far off."}, "notes": ["The gradients are for atoms at rest. Vzz is the tensor's principal value of largest size. A coupling is the size of eQVzz/h, for the isotope's tabulated quadrupole moment Q (Stone, IAEA, INDC(NDS)-0833, 2021). A site's number counts its element's sites in the structure's order."], "caution": "Some of these results are doubtful; see the notes after them.", "values": {"sites": {"Cu": {"Vzz_1e21_V_per_m2": 1.99, "asymmetry": 0.0, "Vzz_axis": "along c (towards a neighbouring Se)", "isotope": "63Cu", "quadrupole_coupling_size_MHz": 10.6, "highest_NQR_line_MHz": 5.3}, "Sc1": {"Vzz_1e21_V_per_m2": 0.22, "asymmetry": 0.0, "isotope": "45Sc", "quadrupole_coupling_size_MHz": 1.16, "highest_NQR_line_MHz": 0.25}, "Sc2": {"Vzz_1e21_V_per_m2": 1.07, "asymmetry": 0.04, "isotope": "45Sc", "quadrupole_coupling_size_MHz": 5.68, "highest_NQR_line_MHz": 1.22}, "Se": {"Vzz_1e21_V_per_m2": 8.66, "asymmetry": 0.0}, "S": {"Vzz_1e21_V_per_m2": 4.13, "asymmetry": 0.22, "isotope": "33S", "quadrupole_coupling_size_MHz": 6.93, "highest_NQR_line_MHz": 3.49}}}, "structure": {"cell": {"a": 7.403, "c": 18.293}, "sites": [["Cu", "6c", 0, 0, 0.3865], ["Sc", "3a", 0, 0, 0], ["Sc", "9d", 0.5, 0, 0.5], ["Se", "6c", 0, 0, 0.2541], ["S", "18h", 0.1607, 0.8393, 0.0856]], "relaxed_in": "r²SCAN", "starting_structure": "a calculated one from the Alexandria database"}, "ground_state": {"method": "r²SCAN", "program": "dft", "energy_above_hull_meV_per_atom": 86, "magnetic_order": "none"}, "notes_on_the_results": {"notes": ["By Löwdin's projections, Cu's d orbitals hold 9.64 electrons, and dxy + dx²−y² − (dxz + dyz)/2 − dz² is −0.01, with z along the axis of Vzz. These counts move charge from anions to cations, so they compare only between sites with like neighbours, and to about 0.03 electron. A positive imbalance makes Vzz more positive, but uneven p orbitals, which aren't counted, often outweigh it.", "At Sc1, Sc2, Se and S, a coarser mesh of k-points may change the gradient by up to a quarter, or by 0.04 × 10²¹ V/m² where it is small."]}, "run_times": {"this_property": ["r²SCAN single point with electric field gradients (14 atoms, 9×9×9 k-mesh): 14 s on 16 vCPUs (AMD EPYC).", "r²SCAN single point with electric field gradients (14 atoms, 7×7×7 k-mesh): 37 s on 4 vCPUs (Intel Xeon).", "r²SCAN single point (14 atoms, 7×7×7 k-mesh): 49 s on 4 vCPUs (Intel Xeon).", "Together these used 9.5 vCPU-minutes."]}}